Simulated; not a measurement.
{"formula": "LiNbIrAl", "space_group": "F-43m", "property": "effective masses", "method": {"name": "r²SCAN without spin–orbit coupling or phonons, as the bare bands' conductivity masses, averaged over each edge's carriers at 300 K", "program": "The DFT code and BoltzTraP2 26.3.1"}, "notes": ["The distance to the next band is the least at one k-point, among the states within 0.1 eV of the edge.", "The remaining notes are on the crystal's structure and ground state.", "In an intermetallic compound, boride, carbide or silicide of a transition metal, the gap in r²SCAN can be too wide as well as too narrow."], "caution": "Some of these results are doubtful; see the notes after them.", "structure": {"cell": {"a": 6.139}, "sites": [["Li", "4a", 0, 0, 0], ["Nb", "4c", 0.25, 0.25, 0.25], ["Ir", "4b", 0.5, 0.5, 0.5], ["Al", "4d", 0.75, 0.75, 0.75]], "relaxed_in": "r²SCAN", "starting_structure": "a calculated one from the Open Quantum Materials Database"}, "values": {"electron_mass_mₑ": 0.3, "electron_density_of_states_mass_mₑ": 0.63, "effective_density_of_conduction_states_at_300_K_per_cm3": 1.3e+19, "conduction_bottom_at": "X", "distance_to_the_next_conduction_band_eV": 1.29, "hole_mass_mₑ": 0.27, "hole_density_of_states_mass_mₑ": 0.91, "effective_density_of_valence_states_at_300_K_per_cm3": 2.2e+19, "valence_top_at": "W", "distance_to_the_next_valence_band_eV": 1.96}, "ground_state": {"method": "r²SCAN", "program": "dft", "energy_above_hull_meV_per_atom": 0, "magnetic_order": "none"}, "notes_on_the_results": {"notes": ["The gap of these bands, 0.28 eV, is well under HSE06's with spin–orbit coupling, 0.65, so a light band's mass is probably too light."], "on_the_method": {"known_error": "These bands' gap is far from HSE06's, which our tests don't cover, and a light band's mass can then be off by a factor of two or more."}}, "run_times": {"this_property": ["r²SCAN single point with band energies, 6 runs (4 atoms, 7×7×7 k-mesh): from 4 s (bands at 45 k-points) to 9 s (bands at 320 k-points) on 4 vCPUs (AMD EPYC), summing to 41 s.", "BoltzTraP2, band interpolation and Boltzmann transport (4 atoms, 3 bands, 458 irreducible k-points): 29 s on 4 vCPUs (AMD EPYC).", "Together these used 4.7 vCPU-minutes."]}}